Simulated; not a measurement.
{"material": "amorphous SiO₂/largely crystalline HfO₂ with an oxide layer of 75% Al and 25% Ba", "family": "dipole layers between amorphous silica and largely crystalline hafnia", "design": {"dopant": "Ba", "codopant": "Al", "share": 75}, "added_cations_1e14_per_cm2": {"Al": 5.44, "Ba": 1.81}, "method": "Learned potentials made this structure. NEP89 quenched the two films, and PET-MAD relaxed them, and then, with every mass set to 25 u, melted the middle of the stack at 5000 K, held it at 3200 K for 4.5 ps, cooled it to 1400 K in 9 ps and then to 100 K, and relaxed it. r²SCAN at 500 eV (PAW, Γ point, dipole correction) then relaxed it for up to 12 steps, towards 0.12 eV/Å. Atoms tagged 0 stayed where the potentials put them, and those tagged 2 moved as one body. The undoped stacks' and crystalline oxides' values were calculated beforehand in the DFT code, with the same PAW files. A threshold shift is the vacuum step of a blank, which is the same stack with a layer of HfO₂, less this stack's.", "check_against_measurements": "This method missed its check: for six elements, differences between mean shifts were 0.32 V off, where 0.25 was allowed and predicting no change gives 0.44. That supports a large change's direction, and not its size. The other quantities are unchecked. Measured with Al alone, in other stacks: +40 mV for each 10¹⁴/cm² (Suarez-Segovia et al., IEEE Electron Device Letters), and +0.12 V for 0.56 nm of its oxide (Zheng et al., IEEE Transactions on Electron Devices, 2022). No measured shift was compared for Ba.", "limits": "There is no silicon channel, gate metal or fixed charge, and the layer was put at the interface by hand. The potentials have no explicit long-range electrostatics. PET-MAD's energies favour large dipoles more than r²SCAN's do, so it probably exaggerates differences between layers. The slab's free faces can set its gap. The melt's height is fixed by an assumed volume for each oxide, which the added thickness mostly repeats.", "note": "This is one small glass. Its step scatters from glass to glass by 0.6 to 1.2 V, depending on the layer, so only the mean of many is a prediction. A state's shares are as the DFT code divides it among the atoms, and another division would give other shares.", "zero_of_the_shifts": "The blank only adds HfO₂ to HfO₂, which should shift nothing, yet its vacuum step lies 0.26 ± 0.05 V from that of the stack with no layer, for an unknown cause. So the zero of these shifts is unsure by about that much, and those from the blank were mostly more negative than the measured ones.", "threshold_shift_of_all_cells_V": {"mean": -0.43, "standard_error": 0.08, "cells": 127, "mean_from_the_stack_with_no_layer": -0.165}, "r2SCAN": {"vacuum_step_hafnia_less_silica_eV": -2.247, "slab_gap_eV": 3.914, "highest_filled_state_shares": {"O": 0.95, "Si": 0.03, "Hf": 0.0, "Ba": 0.0, "Al": 0.02}, "lowest_empty_state_shares": {"O": 0.39, "Si": 0.0, "Hf": 0.61, "Ba": 0.0, "Al": 0.0}, "threshold_shift_V": 0.662, "largest_force_left_eV_per_angstrom": 0.09, "dopants": {"Al": {"effective_coordination_number": 4.18, "oxygen_bond_angstrom": 1.783, "share_of_its_oxygens_on_Si": 0.52, "share_of_its_oxygens_on_Hf": 0.52}, "Ba": {"effective_coordination_number": 6.77, "oxygen_bond_angstrom": 2.827, "share_of_its_oxygens_on_Si": 0.5, "share_of_its_oxygens_on_Hf": 0.5}}, "Si_O_Si_bridges": 42, "oxygens_on_one_Si": 12, "O_O_bonds": 0}, "structure_from_the_learned_potentials": {"cell_angstrom": [10.5, 10.5, 29.0], "elements": "O O Si O O O O Si O O O Si O O O Si O Si Si O O O O O O O Si O Si Si O O O Si O O Si O Si O Si O O O O Si O O Si O Si O O O O Si O O Si O O Si Si O O Si Si O Si Si O O O Hf O Hf O Hf Hf Hf Hf Hf O O O O O Hf O O O O O O O Hf O Hf O Hf O Hf O O Hf O Hf O Hf O O O Hf O O O O Hf O O O O O Hf O Hf Hf O O O Hf O Hf O O O O Hf O Hf O O O O Ba Al O Al Al Al O Ba O O O Al O O O O O Al O", "tags": "0111011001111001111101001101100101010000011001100000110001111011000011011112221212222212111212112221222111221211112221221212112112111111222221211111111111111111111", "positions_angstrom": [[8.967, 6.445, 8.352], [1.45, 10.012, 15.083], [2.357, 4.855, 11.98], [5.018, 6.723, 9.937], [9.405, 0.626, 8.238], [8.529, 6.329, 12.616], [9.229, 4.87, 10.485], [9.169, 3.607, 6.483], [5.308, 5.463, 5.524], [5.593, 2.929, 13.778], [7.642, 8.957, 12.558], [7.49, 7.433, 11.992], [3.812, 7.936, 11.969], [7.286, 8.563, 8.116], [1.901, 3.538, 7.765], [0.344, 0.738, 14.903], [8.412, 0.135, 10.632], [2.079, 4.382, 9.154], [9.691, 10.382, 9.658], [2.686, 9.461, 9.764], [4.008, 9.13, 7.604], [3.693, 4.637, 9.189], [6.119, 5.39, 7.957], [0.86, 5.498, 9.025], [3.182, 0.777, 11.398], [7.313, 1.237, 12.706], [3.455, 10.267, 8.6], [7.402, 3.895, 12.106], [1.943, 10.218, 11.014], [6.698, 5.622, 6.405], [3.082, 10.198, 5.443], [0.568, 0.374, 10.364], [2.336, 0.606, 7.776], [7.307, 10.383, 11.786], [7.866, 4.524, 6.058], [8.837, 2.003, 17.51], [9.377, 0.523, 6.611], [7.292, 7.122, 6.049], [1.704, 3.716, 6.162], [3.676, 7.601, 5.309], [1.979, 0.696, 6.181], [9.316, 0.369, 15.039], [6.061, 6.771, 12.384], [3.804, 6.419, 7.489], [4.608, 0.813, 9.123], [6.462, 2.615, 12.431], [5.777, 10.268, 11.23], [8.884, 2.026, 6.159], [8.414, 7.812, 9.026], [9.402, 3.874, 8.068], [4.685, 5.792, 8.68], [0.396, 0.261, 6.034], [1.926, 3.876, 10.706], [2.161, 4.092, 13.374], [2.661, 4.949, 5.599], [9.754, 5.168, 8.973], [0.123, 4.007, 5.801], [9.842, 4.208, 13.078], [5.424, 2.158, 15.217], [3.982, 5.277, 11.979], [7.684, 7.455, 10.41], [7.172, 8.71, 6.482], [8.789, 4.768, 12.03], [5.4, 2.326, 11.227], [8.358, 9.813, 6.113], [4.127, 9.036, 5.988], [3.829, 6.07, 5.906], [2.122, 2.226, 5.605], [4.664, 6.699, 11.517], [4.699, 0.925, 10.772], [5.762, 9.239, 5.816], [9.683, 8.781, 9.32], [5.855, 2.399, 18.25], [7.288, 3.707, 17.388], [4.42, 3.12, 16.052], [3.838, 9.454, 22.156], [0.336, 5.573, 23.636], [2.085, 1.618, 23.26], [4.051, 8.548, 18.328], [7.333, 4.21, 22.166], [5.424, 5.776, 19.534], [2.086, 6.87, 23.264], [9.076, 5.62, 21.685], [7.338, 8.018, 23.691], [9.074, 0.369, 21.673], [0.336, 8.016, 23.687], [3.687, 9.592, 20.03], [0.335, 4.207, 22.162], [7.338, 9.805, 19.909], [0.692, 1.694, 13.699], [7.585, 1.863, 19.986], [5.589, 8.34, 21.876], [3.839, 4.466, 20.009], [2.085, 5.619, 21.681], [0.261, 4.418, 20.073], [0.094, 8.522, 18.341], [7.333, 2.765, 23.689], [7.335, 9.456, 22.156], [9.082, 3.094, 21.873], [9.212, 5.682, 19.52], [9.085, 8.34, 21.872], [0.334, 9.455, 22.158], [7.33, 0.323, 23.631], [8.679, 7.342, 18.37], [7.212, 8.784, 18.098], [0.265, 9.751, 20.07], [9.081, 1.619, 23.259], [5.584, 3.093, 21.875], [2.211, 0.619, 19.582], [5.587, 5.622, 21.683], [0.487, 1.733, 19.182], [3.012, 1.373, 17.684], [0.243, 3.061, 17.449], [3.892, 1.812, 19.882], [3.837, 0.32, 23.629], [2.087, 3.09, 21.87], [0.336, 2.763, 23.682], [9.162, 0.77, 19.539], [5.583, 0.37, 21.671], [3.836, 8.014, 23.687], [7.302, 4.923, 19.778], [2.086, 8.34, 21.872], [5.804, 7.676, 19.213], [5.587, 6.869, 23.269], [5.393, 10.185, 18.083], [3.986, 3.109, 18.125], [5.584, 1.616, 23.259], [7.279, 4.908, 15.906], [5.384, 4.819, 17.826], [0.328, 0.322, 23.629], [5.822, 0.959, 19.666], [0.51, 6.858, 19.414], [2.0, 5.434, 19.552], [9.116, 9.902, 17.986], [2.026, 4.077, 18.026], [1.851, 9.674, 18.098], [7.332, 5.573, 23.647], [9.084, 6.87, 23.268], [3.832, 2.762, 23.689], [3.836, 4.206, 22.163], [2.083, 0.367, 21.676], [0.273, 3.826, 15.615], [3.836, 5.572, 23.638], [3.371, 6.749, 18.826], [4.865, 5.57, 14.956], [1.987, 8.377, 15.52], [4.909, 0.636, 15.169], [5.364, 9.792, 16.197], [8.18, 0.86, 16.236], [0.666, 3.412, 13.914], [1.542, 6.242, 11.891], [9.466, 6.021, 15.284], [5.589, 8.069, 16.761], [1.467, 9.236, 12.179], [0.725, 7.781, 16.587], [2.205, 7.707, 12.586], [7.16, 9.939, 16.347], [0.856, 1.379, 16.372], [6.956, 2.164, 15.863], [2.425, 7.315, 14.297], [3.45, 9.25, 16.346], [2.275, 0.221, 16.618], [9.249, 4.521, 17.868]]}, "structure_after_r2SCAN": {"cell_angstrom": [10.5, 10.5, 29.0], "elements": "O O Si O O O O Si O O O Si O O O Si O Si Si O O O O O O O Si O Si Si O O O Si O O Si O Si O Si O O O O Si O O Si O Si O O O O Si O O Si O O Si Si O O Si Si O Si Si O O O Hf O Hf O Hf Hf Hf Hf Hf O O O O O Hf O O O O O O O Hf O Hf O Hf O Hf O O Hf O Hf O Hf O O O Hf O O O O Hf O O O O O Hf O Hf Hf O O O Hf O Hf O O O O Hf O Hf O O O O Ba Al O Al Al Al O Ba O O O Al O O O O O Al O", "tags": "0111011001111001111101001101100101010000011001100000110001111011000011011112221212222212111212112221222111221211112221221212112112111111222221211111111111111111111", "positions_angstrom": [[8.967, 6.445, 8.352], [1.29, 10.045, 15.034], [2.329, 4.882, 11.956], [4.987, 6.744, 9.934], [9.405, 0.626, 8.238], [8.493, 6.363, 12.606], [9.222, 4.872, 10.486], [9.169, 3.607, 6.483], [5.308, 5.463, 5.524], [5.502, 2.944, 13.728], [7.624, 8.994, 12.539], [7.46, 7.47, 11.977], [3.782, 7.961, 11.983], [7.286, 8.563, 8.116], [1.901, 3.538, 7.765], [0.196, 0.777, 14.85], [8.402, 0.174, 10.63], [2.078, 4.382, 9.15], [9.681, 10.395, 9.657], [2.683, 9.475, 9.773], [4.008, 9.13, 7.604], [3.691, 4.64, 9.196], [6.119, 5.39, 7.957], [0.86, 5.498, 9.025], [3.172, 0.808, 11.392], [7.284, 1.28, 12.699], [3.455, 10.267, 8.6], [7.362, 3.933, 12.109], [1.932, 10.252, 11.002], [6.698, 5.622, 6.405], [3.082, 10.198, 5.443], [0.558, 0.398, 10.35], [2.336, 0.606, 7.776], [7.294, 10.426, 11.774], [7.866, 4.524, 6.058], [8.677, 2.006, 17.456], [9.377, 0.523, 6.611], [7.292, 7.122, 6.049], [1.704, 3.716, 6.162], [3.676, 7.601, 5.309], [1.979, 0.696, 6.181], [9.167, 0.393, 14.965], [6.031, 6.816, 12.38], [3.804, 6.419, 7.489], [4.608, 0.813, 9.123], [6.424, 2.647, 12.409], [5.761, 10.295, 11.236], [8.884, 2.026, 6.159], [8.414, 7.812, 9.026], [9.402, 3.874, 8.068], [4.685, 5.792, 8.68], [0.396, 0.261, 6.034], [1.924, 3.874, 10.705], [2.12, 4.153, 13.376], [2.661, 4.949, 5.599], [9.754, 5.168, 8.973], [0.123, 4.007, 5.801], [9.797, 4.271, 13.088], [5.288, 2.15, 15.149], [3.956, 5.312, 11.988], [7.656, 7.461, 10.4], [7.172, 8.71, 6.482], [8.752, 4.803, 12.019], [5.392, 2.356, 11.187], [8.358, 9.813, 6.113], [4.127, 9.036, 5.988], [3.829, 6.07, 5.906], [2.122, 2.226, 5.605], [4.639, 6.733, 11.508], [4.687, 0.946, 10.76], [5.762, 9.239, 5.816], [9.673, 8.786, 9.352], [5.664, 2.42, 18.197], [7.105, 3.71, 17.324], [4.279, 3.108, 15.986], [3.647, 9.516, 22.094], [0.146, 5.634, 23.574], [1.894, 1.679, 23.198], [3.88, 8.579, 18.264], [7.143, 4.272, 22.104], [5.236, 5.812, 19.463], [1.896, 6.931, 23.202], [8.885, 5.682, 21.623], [7.147, 8.079, 23.629], [8.883, 0.431, 21.611], [0.145, 8.077, 23.625], [3.523, 9.65, 19.967], [0.145, 4.268, 22.1], [7.163, 9.835, 19.843], [0.595, 1.758, 13.686], [7.398, 1.886, 19.913], [5.398, 8.401, 21.814], [3.656, 4.519, 19.956], [1.894, 5.681, 21.619], [0.075, 4.468, 20.016], [-0.085, 8.558, 18.272], [7.142, 2.826, 23.627], [7.144, 9.518, 22.095], [8.892, 3.155, 21.811], [9.024, 5.709, 19.449], [8.894, 8.401, 21.81], [0.144, 9.516, 22.096], [7.139, 0.384, 23.569], [8.504, 7.364, 18.296], [7.032, 8.795, 18.029], [0.062, 9.775, 20.007], [8.891, 1.681, 23.197], [5.393, 3.155, 21.813], [2.04, 0.671, 19.524], [5.396, 5.683, 21.621], [0.312, 1.77, 19.152], [2.842, 1.396, 17.623], [0.077, 3.086, 17.406], [3.704, 1.872, 19.824], [3.646, 0.382, 23.568], [1.896, 3.152, 21.808], [0.145, 2.825, 23.62], [8.977, 0.799, 19.466], [5.392, 0.432, 21.609], [3.645, 8.076, 23.625], [7.115, 4.967, 19.738], [1.895, 8.402, 21.81], [5.626, 7.713, 19.154], [5.396, 6.93, 23.207], [5.231, 10.216, 18.008], [3.81, 3.14, 18.052], [5.393, 1.677, 23.198], [7.098, 4.897, 15.847], [5.206, 4.841, 17.768], [0.137, 0.384, 23.567], [5.634, 0.982, 19.6], [0.324, 6.888, 19.332], [1.818, 5.475, 19.489], [8.931, 9.932, 17.902], [1.851, 4.104, 17.991], [1.673, 9.708, 18.059], [7.142, 5.635, 23.585], [8.894, 6.932, 23.206], [3.642, 2.824, 23.627], [3.645, 4.268, 22.101], [1.892, 0.429, 21.615], [0.2, 3.88, 15.6], [3.645, 5.634, 23.576], [3.195, 6.786, 18.761], [4.638, 5.54, 14.85], [1.836, 8.409, 15.45], [4.772, 0.631, 15.068], [5.197, 9.798, 16.112], [8.034, 0.841, 16.186], [0.616, 3.473, 13.908], [1.526, 6.27, 11.819], [9.302, 6.046, 15.273], [5.394, 8.086, 16.712], [1.446, 9.277, 12.171], [0.569, 7.824, 16.524], [2.157, 7.734, 12.541], [7.002, 9.916, 16.261], [0.665, 1.39, 16.344], [6.798, 2.141, 15.834], [2.304, 7.329, 14.257], [3.276, 9.283, 16.294], [2.091, 0.239, 16.579], [9.065, 4.529, 17.814]]}, "run_times": ["melt and quench of 2 cells with the learned potential PET-MAD, 64 runs (163 atoms): 2,420 to 5,878 s each on 4 vCPUs (AMD EPYC, Intel Xeon).", "r²SCAN relaxation, 127 runs (163 atoms): 106 to 1,000 s each on 16 vCPUs (AMD EPYC, Intel Xeon).", "HSE06 single point, 4 runs (163 atoms): 404 to 1,352 s each on 16 vCPUs (AMD EPYC, Intel Xeon)."]}